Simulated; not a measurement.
{"formula": "BiSCl", "space_group": "Pnma", "property": "relaxed structure and ground state", "method": {"name": "r²SCAN-L", "program": "VASP 6.6.1", "in_general": "The crystal is relaxed with density functional theory in VASP, a plane-wave PAW code, using r²SCAN-L, a meta-GGA functional that takes the density's Laplacian in place of the orbitals' kinetic energy, with spin. DFT starts from a learned potential's guess (PET-MAD or PET-OMat) where that lies near the starting structure, and from the starting structure too where the guess goes far. A few collinear magnetic orders are tried wherever a moment survives, and the relaxation keeps the starting symmetry unless such an order lowers it. All this is at 0 K, for perfectly ordered crystals, without zero-point energy, spin–orbit coupling, a Hubbard U or long-range dispersion forces. VASP gives the energies, forces and stresses, and our own optimiser moves the atoms and the cell, with the stress corrected for the finite cutoff. With moments it converges badly in VASP at these settings. In our tests on 16 small magnets a tenth of its runs failed, and only four crystals had a result after four or more hours on 16 CPUs. Four elements that it doesn't take here converged in it to energies that seem too low by over 0.1 eV per atom, and a compound could do the same.", "caveats": ["Spin–orbit coupling, which is left out, may narrow this gap. In our tests on 266 insulators with bismuth, pooled over methods from PBE and r²SCAN to hybrids and G₀W₀, it took 0.45 eV off the gap in the median, and up to 1.7.", "In our tests this functional took one or more elements, which it isn't run on, to energies that seem too low by over 0.1 eV per atom. A compound could do the same."]}, "values": {"volume_Å3_per_atom": 27.04, "density_g_per_cm3": 5.66, "formation_energy_eV_per_atom": -0.798, "band_gap_eV": 2.15, "least_direct_gap_eV": 2.24, "magnetic_order": "none"}, "structure": {"cell": {"a": 7.793, "b": 4.003, "c": 10.4}, "sites": [["Bi", "4c", 0.1318, 0.25, 0.1314], ["S", "4c", 0.318, 0.25, 0.458], ["Cl", "4c", 0.0266, 0.25, 0.7035]], "relaxed_in": "r²SCAN-L", "starting_structure": "a measured one from the Crystallography Open Database", "before_relaxation": {"space_group": "Pnma", "cell": {"a": 7.751, "b": 3.995, "c": 9.992}, "sites": [["Bi", "4c", 0.1397, 0.25, 0.1323], ["S", "4c", 0.3214, 0.25, 0.4514], ["Cl", "4c", 0.0194, 0.25, 0.6927]]}}, "measured": ["Measured at an unlisted temperature: a = 7.751 Å, b = 3.995 Å and c = 9.992 Å (Voutsas and Rentzeperis, Zeitschrift für Kristallographie 152, 109, 1980; COD 8103601). The relaxed volume is 4.9% larger. In the measured cell, the relaxed fractional coordinates put every atom within 0.13 Å of its measured place."], "notes_on_the_results": {"notes": ["Relaxed BiSCl: space group Pnma, 12 atoms in the primitive cell, 27.04 Å³ per atom, 5.66 g/cm³", "Neighbours: Bi has 3 S (1 at 2.62 and 2 at 2.72 Å) and 4 Cl (2 at 2.91 and 2 at 3.41 Å). S has 3 Bi (1 at 2.62 and 2 at 2.72 Å). Cl has 4 Bi (2 at 2.91 and 2 at 3.41 Å, the nearest two 87° apart). The shortest Bi–Bi distance is 3.96 Å.", "The strongest bonds, judged by their lengths, form chains, and the shortest contact between those is Bi–Cl at 3.41 Å.", "Formation energy: −0.798 eV per atom, from rhombohedral Bi (space group R-3m), orthorhombic S₈ (space group Fddd) and Cl₂ molecules.", "Magnetism: no moments survive from a start with parallel spins.", "Band gap (r²SCAN-L): 2.15 eV, indirect, from a point near k = (0, 0.19, 0) to Γ. At their nearest, the two edges' k-points lie 0.30 Å⁻¹ apart. The least direct gap is 2.24 eV, at Γ. Spin–orbit coupling, which is left out, may narrow this gap. In our tests on 266 insulators with bismuth, pooled over methods from PBE and r²SCAN to hybrids and G₀W₀, it took 0.45 eV off the gap in the median, and up to 1.7. Here k is in the reciprocal axes of the conventional cell."]}, "run_times": {"this_calculation": ["VASP, r²SCAN-L single point (12 atoms, 16 k-points, spin-polarised, light settings): 4.0 min on 4 vCPUs (AMD EPYC).", "The learned potential PET-OMat, finite-difference Hessian to precondition DFT's relaxation, 2 runs (12 atoms): 11 to 12 s each on 4 vCPUs (AMD EPYC).", "VASP, r²SCAN-L relaxation, 2 runs (12 atoms): 3.7 min (60 k-points, 3 steps) and 10 min (16 k-points, 9 steps) on 16 vCPUs.", "VASP, r²SCAN-L single point with band energies (12 atoms, 36 k-points, bands at 89 k-points): 3.8 min on 16 vCPUs (Intel Xeon).", "Together these used 5.0 vCPU-hours."]}}